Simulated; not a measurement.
{"formula": "CuBr", "space_group": "P4/nmm", "property": "band gap", "method": {"name": "HSE06, without phonons or spin–orbit coupling, but for the values that name the coupling", "program": "dft", "known_error": "In our tests on 80 compounds of Cu or Ag, HSE06 missed the measured gap by 0.35 eV on average, and was usually too narrow."}, "notes": ["The remaining notes are on the crystal's structure and ground state.", "Another structure of this formula, one from Alexandria in space group I4/m, lies 29 meV per atom below the crystal.", "r²SCAN binds monovalent Cu in halides too weakly against divalent Cu and the metal, by 0.3 to 0.5 eV for each Cu atom in our tests against measurement. So it makes the real CuCl, CuBr and CuI unstable, and halides with less Cu too stable."], "values": {"band_gap_eV": 2.52, "gap_type": "direct", "valence_top_at": "Γ", "conduction_bottom_at": "Γ", "least_direct_gap_eV": 2.52, "band_gap_with_spin_orbit_eV": 2.46}, "measured": ["Measured on CuBr (F-43m): band gap 2.94 eV (298 K).", "Measured on CuBr (sphalerite, F-43m): band gap 2.96 eV (298 K).", "Measured on CuBr (zinc blende, F-43m): band gap 2.91 eV (300 K).", "Measured on CuBr (F-43m): band gap 3.08 eV.", "Measured on CuBr (F-43m): optical gap 2.97 eV (the lowest exciton, extrapolated to 0 K)."], "structure": {"origin_choice": 2, "cell": {"a": 3.821, "c": 5.845}, "sites": [["Cu", "2a", 0.75, 0.25, 0], ["Br", "2c", 0.25, 0.25, 0.2744]], "relaxed_in": "r²SCAN+rVV10", "starting_structure": "a calculated one from the Materials Project"}, "ground_state": {"method": "r²SCAN+rVV10", "program": "dft", "energy_above_hull_meV_per_atom": 50, "band_gap_eV": 1.32, "magnetic_order": "none"}, "notes_on_the_results": {"notes": ["The gap with spin–orbit coupling is HSE06's, less the 0.06 eV that the coupling takes from the gap in r²SCAN on this structure."]}, "run_times": {"this_property": ["HSE06 single point with band energies (4 atoms, 245 k-points, bands at 5 k-points): 10 s on 16 vCPUs (AMD EPYC).", "r²SCAN single point, 2 runs (4 atoms): 6 s (100 k-points) and 12 s (490 k-points) on 4 vCPUs.", "r²SCAN single point with band energies, 2 runs (4 atoms, 100 k-points): 5 s (bands at 88 k-points) and 5 s (bands at 3 k-points) on 4 vCPUs (AMD EPYC).", "r²SCAN+SOC single point with band energies (4 atoms, 100 k-points, with a search for the band edges over many further k-points): 12 s on 4 vCPUs (AMD EPYC).", "Together these used 5.3 vCPU-minutes.", "Of these, the runs added for a study of the band edges with spin–orbit coupling (methods run: r²SCAN, r²SCAN+SOC) used 2.7 vCPU-minutes.", "A calculation may also rest on runs that weren't added for it."]}}